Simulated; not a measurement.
{"formula": "Ag6Cu3F14", "space_group": "P1", "property": "plasma frequency and Fermi velocity", "method": {"name": "r²SCAN+U (U = 3 eV on Cu)", "program": "The DFT code and BoltzTraP2 26.3.1", "known_error": "In our tests on 28 metals, its plasma frequencies missed the measured ones by 13% in the median and were mostly too high, most of all in the magnets Fe and FeSn, at 1.7 and 2.6 times the measured."}, "notes": ["BoltzTraP2 interpolated the bands from 892 irreducible k-points. The sums over the Fermi surface are at 300 K, without spin–orbit coupling. The plasma frequency is Drude's, unscreened. All electrons are taken to have one mean free path λ, which isn't calculated. Correlations that make electrons heavier are left out.", "These figures depend on the U, and this method can leave a real Mott insulator metallic.", "These are the figures of the magnetic order that is given, and can change much with that order.", "The remaining notes are on the crystal's structure and ground state.", "r²SCAN+U can choose the wrong magnetic order, or give one to a crystal that really has none.", "With a U, an order of the d orbitals can distort a crystal far more than it really does."], "caution": "Some of these results are doubtful; see the notes after them.", "structure": {"cell": {"a": 5.38, "b": 7.723, "c": 8.264, "alpha": 65.7, "beta": 89.7, "gamma": 88.37}, "sites": [["Ag", "1a", 0, 0, 0], ["Ag", "1a", 0.006, 0.4601, 0.5929], ["Ag", "1a", 0.018, 0.058, 0.4406], ["Ag", "1a", 0.4003, 0.2378, 0.0256], ["Ag", "1a", 0.5185, 0.5019, 0.2601], ["Ag", "1a", 0.5567, 0.6542, 0.769], ["Cu", "1a", 0.0205, 0.5868, 0.0282], ["Cu", "1a", 0.5469, 0.0926, 0.7011], ["Cu", "1a", 0.5574, 0.8384, 0.37], ["F", "1a", 0.1641, 0.5124, 0.854], ["F", "1a", 0.209, 0.3319, 0.2676], ["F", "1a", 0.2227, 0.1903, 0.7234], ["F", "1a", 0.2607, 0.9421, 0.2433], ["F", "1a", 0.3139, 0.7165, 0.0346], ["F", "1a", 0.4007, 0.9552, 0.5801], ["F", "1a", 0.4137, 0.6021, 0.5047], ["F", "1a", 0.6958, 0.2317, 0.8151], ["F", "1a", 0.7251, 0.0587, 0.2257], ["F", "1a", 0.7363, 0.2909, 0.466], ["F", "1a", 0.7399, 0.4511, 0.0242], ["F", "1a", 0.8165, 0.9047, 0.7806], ["F", "1a", 0.8498, 0.6765, 0.1883], ["F", "1a", 0.8576, 0.7534, 0.5114]], "relaxed_in": "r²SCAN+U (U = 3 eV on Cu)", "starting_structure": "a calculated one from the Alexandria database"}, "values": {"plasma_frequency_eV": 0.22, "rms_fermi_velocity_1e5_m_per_s": 0.34, "resistivity_times_mean_free_path_1e-16_ohm_m2": 367, "lowest_plasma_frequency_eV": 0.13, "highest_plasma_frequency_eV": 0.28, "resistivity_times_mean_free_path_along_best_axis_1e-16_ohm_m2": 249, "resistivity_times_mean_free_path_along_worst_axis_1e-16_ohm_m2": 848, "spin_polarisation_of_current_percent": -100}, "ground_state": {"method": "r²SCAN+U", "program": "dft", "energy_above_hull_meV_per_atom": 47, "magnetic_order": "ferromagnetic", "kind_of_order_is_decided_in_this_method": false}, "notes_on_the_results": {"notes": ["The plasma frequency is 0.28 eV at 13° from the normal to the ac plane, 0.23 at 16° from [101] and 0.13 at 15° from [10−1], with a root mean square of 0.22.", "The resistivity times λ is 249 × 10⁻¹⁶ Ω m² at 15° from the normal to the ac plane, 335 at 20° from [101] and 848 at 14° from [10−1], with a harmonic mean of 367.", "The mean plasma frequency is 0.00 eV for the majority spin and 0.22 eV for the minority spin, which add in squares. In these sums the two spins have 0.00 and 0.22 states per eV and atom. With one relaxation time, the current's spin polarisation is 100%, in favour of the minority spin.", "A plasma frequency under 0.2 eV may be mostly the k-mesh's noise.", "The remaining notes are on the crystal's structure and ground state.", "The crystal's relaxation began in space group P3 with 23 atoms in the primitive cell, and didn't keep that symmetry.", "The magnetic order is undecided, since the lowest states are too close to rank with confidence.", "The crystal comes out as a metal with its U, which suits insulators: a U favours moments, and an order of charges or orbitals that would open a gap can be missed."]}, "run_times": {"this_property": ["r²SCAN+U single point with band energies, 11 runs (23 atoms, 324 k-points, spin-polarised): from 2.7 min (bands at 160 k-points) to 4.2 min (bands at 223 k-points) on 16 vCPUs (AMD EPYC), summing to 38 min.", "BoltzTraP2, band interpolation and Boltzmann transport, 3 runs (23 atoms, 13 bands): from 4 s (121 irreducible k-points) to 7 s (892 irreducible k-points) on 4 vCPUs (AMD EPYC), summing to 15 s.", "Together these used 10 vCPU-hours."]}}